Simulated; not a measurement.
{"formula": "PbZn4SiTeO10", "space_group": "Pnma", "property": "electric field gradients and quadrupole couplings", "method": {"name": "r²SCAN", "program": "dft", "known_error": "In our tests on 74 crystals, 83 quadrupole couplings of various elements lay typically 10% from the measured ones, and within 25% four times in five, though small ones can be far off."}, "notes": ["The gradients are for atoms at rest. Vzz is the tensor's principal value of largest size. A coupling is the size of eQVzz/h, for the isotope's tabulated quadrupole moment Q (Stone, IAEA, INDC(NDS)-0833, 2021). A site's number counts its element's sites in the structure's order.", "Spin–orbit coupling is left out, which can move the gradients at and beside Pb and Te. In our tests it moved some heavy elements' by next to nothing, and Bi's in Bi₂Se₃ by over half.", "We haven't compared a gradient at Pb with measurement, so the known error doesn't cover it.", "The remaining notes are on the crystal's structure and ground state.", "The gap in r²SCAN is typically 20 to 30% too narrow, by our tests."], "caution": "Some of these results are doubtful; see the notes after them.", "values": {"sites": {"Pb": {"Vzz_1e21_V_per_m2": -14.4, "asymmetry": 0.27}, "Zn1": {"Vzz_1e21_V_per_m2": -6.91, "asymmetry": 0.31, "Vzz_axis": "towards a neighbouring O", "isotope": "67Zn", "quadrupole_coupling_size_MHz": 20.4, "highest_NQR_line_MHz": 6.01}, "Zn2": {"Vzz_1e21_V_per_m2": -5.04, "asymmetry": 0.13, "Vzz_axis": "at 22° to its shortest bond (to O)", "isotope": "67Zn", "quadrupole_coupling_size_MHz": 14.9, "highest_NQR_line_MHz": 4.44}, "Si": {"Vzz_1e21_V_per_m2": -0.7, "asymmetry": 0.06}, "Te": {"Vzz_1e21_V_per_m2": 6.62, "asymmetry": 0.77}, "O1": {"Vzz_1e21_V_per_m2": -5.71, "asymmetry": 0.53, "isotope": "17O", "quadrupole_coupling_size_MHz": 3.53, "highest_NQR_line_MHz": 1.01}, "O2": {"Vzz_1e21_V_per_m2": -6.29, "asymmetry": 0.19, "isotope": "17O", "quadrupole_coupling_size_MHz": 3.89, "highest_NQR_line_MHz": 1.16}, "O3": {"Vzz_1e21_V_per_m2": -9.75, "asymmetry": 0.96, "isotope": "17O", "quadrupole_coupling_size_MHz": 6.04, "highest_NQR_line_MHz": 1.61}, "O4": {"Vzz_1e21_V_per_m2": 11.5, "asymmetry": 0.68, "isotope": "17O", "quadrupole_coupling_size_MHz": 7.12, "highest_NQR_line_MHz": 1.99}, "O5": {"Vzz_1e21_V_per_m2": -5.13, "asymmetry": 0.31, "isotope": "17O", "quadrupole_coupling_size_MHz": 3.18, "highest_NQR_line_MHz": 0.936}, "O6": {"Vzz_1e21_V_per_m2": 11.5, "asymmetry": 0.46, "isotope": "17O", "quadrupole_coupling_size_MHz": 7.15, "highest_NQR_line_MHz": 2.07}}}, "structure": {"cell": {"a": 6.539, "b": 15.584, "c": 8.28}, "sites": [["Pb", "4c", 0.0566, 0.25, 0.0881], ["Zn", "8d", 0.0273, 0.5661, 0.6215], ["Zn", "8d", 0.2147, 0.6358, 0.271], ["Si", "4c", 0.0662, 0.25, 0.5108], ["Te", "4a", 0, 0, 0], ["O", "4c", 0.1948, 0.25, 0.3437], ["O", "4c", 0.22, 0.25, 0.668], ["O", "8d", 0.0247, 0.0858, 0.8296], ["O", "8d", 0.0255, 0.0896, 0.1581], ["O", "8d", 0.0834, 0.6664, 0.4813], ["O", "8d", 0.2075, 0.0148, 0.5058]], "relaxed_in": "r²SCAN", "starting_structure": "a calculated one from the Materials Project"}, "ground_state": {"method": "r²SCAN", "program": "dft", "energy_above_hull_meV_per_atom": 0, "magnetic_order": "none"}, "notes_on_the_results": {"notes": ["Where the asymmetry is near 1, Vzz's sign and axis say little."]}, "run_times": {"this_property": ["r²SCAN single point with electric field gradients (68 atoms, 48 k-points): 32 s on 16 vCPUs (AMD EPYC)."]}}